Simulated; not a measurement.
{"formula": "LaYCo2Ge2C", "space_group": "Cm", "property": "Bader charges", "method": {"name": "r²SCAN, with Bader's analysis of the density", "program": "our DFT code", "known_error": "In our tests on over 100 crystals, our DFT code's and VASP's mean charges of an element differed by 0.01 e in the median, and by about 0.3 e at most, in perchlorates, where our DFT code's match a calculation with all the electrons."}, "notes": ["A Bader charge is not an oxidation state: in a salt it's usually smaller, and in an alloy it also counts how the atoms share the space.", "Our own script averages the atoms' charges, and gives any maximum of the density on a bond between two like atoms of a non-metal or metalloid to those atoms.", "Electrons between the atoms, as in an electride, count as an atom's unless the density has a maximum there.", "The remaining notes are on the crystal's structure and ground state.", "r²SCAN puts the magnetic metals Cr, Fe and Co too low in energy beside many of their compounds, so one that has been made can seem unstable, most of all where that element is among its competing phases.", "r²SCAN can give a metal moments that are too large, or that the real one lacks, and can choose the wrong order."], "values": {"mean_charges_e": {"La": 1.5, "Y": 1.74, "Co": -0.11, "Ge": -0.84, "C": -1.33}, "mean_basin_volumes_Å3": {"La": 20.7, "Y": 15.6, "Co": 13.7, "Ge": 21.9, "C": 13.2}}, "structure": {"cell": {"a": 10.994, "b": 4.021, "c": 7.031, "beta": 129.07}, "sites": [["La", "2a", 0, 0, 0], ["Y", "2a", 0.1159, 0, 0.5907], ["Co", "2a", 0.3739, 0, 0.2235], ["Co", "2a", 0.7489, 0, 0.3805], ["Ge", "2a", 0.3888, 0, 0.5754], ["Ge", "2a", 0.7295, 0, 0.0178], ["C", "2a", 0.5654, 0, 0.3165]], "relaxed_in": "r²SCAN", "starting_structure": "a calculated one from the Open Quantum Materials Database"}, "ground_state": {"method": "r²SCAN", "program": "our DFT code", "energy_above_hull_meV_per_atom": 23, "magnetic_order": "antiferromagnetic"}, "run_times": {"this_property": ["Our DFT code, r²SCAN single point with Bader charges (14 atoms, 384 k-points, spin-polarised): 5.5 min on 16 vCPUs (AMD EPYC)."]}}